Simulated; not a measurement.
{"title": "A matched pair for the selective deposition of HfO₂: HfCl₄, with SiMe₂(NMe₂)₂ as the inhibitor, on Cu(111) and on SiO₂", "precursor": "HfCl₄ [hafnium tetrachloride]", "inhibitor": "SiMe₂(NMe₂)₂ [bis(dimethylamino)dimethylsilane]", "co-reactant": "H₂O [water]", "series": ["Selective deposition: HfCl₄ [hafnium tetrachloride], after SiMe₂(NMe₂)₂ [bis(dimethylamino)dimethylsilane], on two surfaces. The first is each member in turn, and the second is amorphous SiO₂ with 4.1 OH per nm²", "Selective deposition: each precursor, after SiMe₂(NMe₂)₂ [bis(dimethylamino)dimethylsilane], on two surfaces. The first is bare Cu(111), and the second is amorphous SiO₂ with 4.1 OH per nm²", "Selective deposition: HfCl₄ [hafnium tetrachloride], after each inhibitor, on two surfaces. The first is bare Cu(111), and the second is amorphous SiO₂ with 4.1 OH per nm²", "Selective deposition: HfCl₄ [hafnium tetrachloride], after SiMe₂(NMe₂)₂ [bis(dimethylamino)dimethylsilane], on two surfaces. The first is bare Cu(111), and the second is each member in turn"], "method": "Plane-wave PAW DFT, on periodic slabs. Learned potentials quenched any glass and proposed the poses and paths, and r²SCAN+rVV10 refined the lowest, so it gives the structures, bond lengths and charges. The other functionals' energies are single points on those structures, with hybrids only where the slab has a gap. A lower pose or path may exist, and only a few sorts of first reaction were searched. On a layer those were up to three sorts at what is left of the surface, and one attack on the inhibitor.", "known_errors": "Such calculations failed our test of whether they predict a measured selectivity. A kinetic rule, which we fixed beforehand, turned their energies into a call of growth on one surface, on the other, or with no selectivity. It was right for 22 of 50 published cases (44%), where always saying “no selectivity” is right for 25. Of the 25 selective cases it got 6 and had 3 backwards, and it called 9 of the other 25 selective. Where all the functionals agreed it was right for 19 of 38. On 24 further cases it got 11, as does that same guess. This tests the slabs, the energies and that rule together, and says nothing of any one energy's accuracy. The simpler comparisons of rates that are given here weren't tested themselves, and neither they nor the methods' agreement should be read as a forecast of whether or where a film grows. Each surface is one small, ideal patch, which is taken to stay as it is. A rate is that of the most reactive site that was found, however scarce, so a face with few such sites can seem as reactive as one with many. Steps, grain boundaries, dirt, later reactions, the precursor's decomposition in the gas and the growth of nuclei are left out, so a ratio of first steps' rates isn't a film's selectivity. This method's transition states missed our check against measurements: r²SCAN+rVV10 put 18 of 19, mostly of small molecules on silicon and metals, lower against the gas than experiments do, and was off by 0.38 eV on average (76% of their mean size, or 3.7 decades in a rate at 250 °C), and rev-vdW-DF2 by 0.30 eV (59%). A second check judged r²SCAN+rVV10's mean errors by pass marks that we fixed beforehand. Its measurements are mostly of small molecules, and its desorptions mostly of weakly bound ones, near 200 K. The 55 free-energy barriers to desorption from metals were 22% off, mostly too high, which passes, but is no better than guessing one value for all (rev-vdW-DF2 was 30% off, mostly too low, and misses). Without Au and Ag r²SCAN+rVV10's error is 32%, which would miss. The 31 on bare oxides and graphite were 18% off, which passes (rev-vdW-DF2 was 29% off, and misses). The 20 prefactors of desorption were 1.5 decades off, mostly too high, which only just passes, but is no better than guessing one value for all. The 16 free-energy barriers to a first reaction on metals were 26% off, mostly too low, which misses (rev-vdW-DF2 was 26% off, mostly too low, and misses). The 14 free-energy barriers to a layer's decomposition on metals were 51% off, mostly too high, which misses, and is no better than guessing one value for all (rev-vdW-DF2 was 50% off, and misses). The worst was four times too high, in a perfect layer that left its fragments no free site, and 3 more layers gave no value. The 10 chances that a precursor reacts at a collision were 4.2 decades off, too high in 8, which misses, and is no better than guessing one value for all (rev-vdW-DF2 was 4.0 decades off, too high in 8, and misses). About half of those references are our estimates from the dose that saturates a face, whereas the calculation is for its best site. The 12 chances that H₂ or CH₄ reacts at a collision with a metal were 1.6 decades off, too high in 12, which passes (rev-vdW-DF2 was 1.0 decades off, too high in 10, and passes). The 43 full layers' densities were 27% off, which misses. On metals the outcome was right for 42 of 43 molecules that react on heating, and 18 of 27 that leave whole, which misses. Another 5 of its slowest cases hadn't ended. No rate was checked for a precursor of Mo, Ru or Hf, on a native oxide, or for any precursor on a layer. The SiO₂ slab isn't in its lowest form. The values here count from the slab as it was prepared, unless they say otherwise.", "definitions": "Energies are electronic ones, in eV, with no zero-point term. A binding energy, a top and a reaction energy count from the surface and the molecule apart, and are negative where they lie lower. A reaction's top is its highest saddle, or what stands in for one, and its products may lie higher still. Its barrier is that top above the whole molecule's bound state, as it's given. No barrier was searched between that state and the gas or a path's start, so the desorption barrier is taken as the binding's size. A reaction's values are those of the site where its path was followed, and its product may lie lower at another. A table of the fastest reaction's rates takes each method's own fastest at each temperature. But on a layer each reaction's way in from the gas was followed too, and gives the top where it's the harder step. A layer's loss counts from the intact layer, with any co-reactant apart. It's that of one of the better-held molecules, so a weaker one may go sooner, and the last ones later. A method that has no value for it is given r²SCAN+rVV10's in the fates. Those and the uptakes are a freshly dosed layer's, before any co-reactant. A star marks what is bound to the surface, and ·H a molecule or ligand that has taken up a hydrogen.", "rates": {"about": "Rates are by transition-state theory, from each named method's energies on r²SCAN+rVV10's structures, with a value for each temperature. The spread is the range of the methods' logarithms. rev-vdW-DF2 and optB88-vdW are close kin, so their agreement shows little. Gases are ideal, with their translation, rigid rotation, symmetry number and spin. Calculated vibrations are r²SCAN+rVV10's harmonic ones, of the whole molecule and of the surface's light atoms that it engages. A small imaginary one counts as real, and any under 50 cm⁻¹ is raised to that. Vibrations from the clean face are r²SCAN+rVV10's harmonic ones for the same sort of state without the inhibitor, so they leave out any entropy that crowding takes. Estimated vibrations come from a rule of ours, which turns a gas's rigid motions into soft vibrations and is fitted to calculated ones, so their prefactors are only typical ones. On 919 calculated states, most of them outside that fit, it misses the free energy's thermal part by 12% on average (about 13-fold in a rate at 280 °C), and by far more with bulky ligands, so it's shifted to match a like calculated state where there is one. Every site is taken to cover 0.2 nm², to match the calculated one, to ignore its neighbours and to trap each molecule that strikes it while it's empty. Desorption follows from that by detailed balance. “At once” marks a constant over kT/h, about 10¹³ s⁻¹, where this theory fails and no spread is given. A reaction's rate is how fast an unreacted site is converted for good, if that were its only reaction. A product can fall back until its by-product leaves, or until a further step uses it up, which is assumed to take a second. Only the time that a site spends unreacted is counted, so a rate can exceed that step's. A layer's group that leaves as a molecule counts as lost only once it's in the gas. An H atom that splits off an arriving molecule on a metal is assumed not to return. The rate includes the wait for a molecule, so it can't exceed the collisions, and methods that all reach that limit may still differ on the barrier. Tunnelling, other conformers and a weakly bound molecule's free gliding are left out, so the spread isn't the whole error. These are single steps on an ideal face, and not rates of growth.", "celsius": [150, 250, 350], "pressures_Pa": {"precursor": 10, "inhibitor": 100, "co-reactant": 100}}, "surfaces": {"Cu(111)": {"is": "bare Cu(111)", "work_function_eV": {"r²SCAN+rVV10": 4.93}}, "SiO₂": {"is": "amorphous SiO₂ with 4.1 OH per nm²", "note": "This is one patch of 1.5 nm² of one glass, whose sites differ from each other and from other patches'. It has strained small rings, and hollows about 5 Å deep.", "slab's_band_edges_from_the_vacuum_eV": {"r²SCAN+rVV10": {"highest_filled": -8.15, "lowest_empty": -1.93}, "HSE06-D3(BJ)": {"highest_filled": -9.09, "lowest_empty": -1.75}}}}, "precursor_on_the_clean_surfaces": {"Cu(111)": {"cell": "0.88 nm², 64 atoms before the gas, 4×4 k-points and 510 eV", "whole_molecule": {"held_by": "4 bonds between its Hf and the face's Cu and 3 bonds between its Cl and the face's Cu", "shortest_distances_Å": {"its Hf to the face's Cu": 2.51, "its Cl to the face's Cu": 2.43}, "its_most_stretched_bond": "Hf–Cl, by 8%", "bader_charge_of_the_bound_molecule_e": -0.3, "binding_energy_eV": {"r²SCAN+rVV10": -1.24, "rev-vdW-DF2": -0.72, "optB88-vdW": -0.78, "spread": "0.52 eV (42%)"}, "vibrations": "calculated", "desorption": {"log10_prefactor_per_second_at_250_C": 16.5, "log10_rate_constant_per_second": {"r²SCAN+rVV10": [3.0, 5.6, 7.4], "rev-vdW-DF2": [9.2, 10.6, 11.6], "optB88-vdW": [8.5, 10.1, 11.1], "spread": [6.2, 5.0, 4.2]}}}, "fastest_reaction_by_r²SCAN+rVV10_at_250_C": {"equation": "HfCl₄ → HfCl₃* + Cl*", "doubts": ["Some of these results are doubtful; see the notes after them."], "sort": "scission of its Hf–Cl bond", "lengths_at_its_top_Å": {"Hf–Cl, parting": 2.95}, "bader_charge_of_the_gas's_atoms_at_its_end_e": -0.21, "reaction_energy_eV": {"r²SCAN+rVV10": -1.19, "rev-vdW-DF2": -0.71, "optB88-vdW": -0.77, "spread": "0.48 eV (40%)"}, "vibrations": "calculated", "log10_prefactor_per_second_at_250_C": 12.8, "notes_on_the_results": {"doubts": ["By r²SCAN+rVV10 at 250 °C its product mostly falls back, so its rate rests on the assumed further step, and would be higher if that is quicker, as when its parts move apart on the metal or one of them desorbs."]}}}, "SiO₂": {"cell": "1.45 nm², 101 atoms before the gas, 1×1 k-points and 540 eV", "whole_molecule": {"held_by": "2 bonds between its Hf and the face's O and 2 hydrogen bonds between its Cl and the face's H", "shortest_distances_Å": {"its Hf to the face's O": 2.32, "its Cl to the face's H": 2.36}, "its_most_stretched_bond": "Hf–Cl, by 6%", "bader_charge_of_the_bound_molecule_e": -0.04, "binding_energy_eV": {"r²SCAN+rVV10": -1.32, "rev-vdW-DF2": -1.03, "optB88-vdW": -1.28, "HSE06-D3(BJ)": -1.36, "ωB97M-V": -1.44, "spread": "0.41 eV (31%)"}, "vibrations": "calculated", "desorption": {"log10_prefactor_per_second_at_250_C": 17.4, "log10_rate_constant_per_second": {"r²SCAN+rVV10": [3.0, 5.7, 7.6], "rev-vdW-DF2": [6.4, 8.5, 9.9], "optB88-vdW": [3.5, 6.2, 8.0], "HSE06-D3(BJ)": [2.5, 5.4, 7.3], "ωB97M-V": [1.6, 4.6, 6.7], "spread": [4.8, 3.9, 3.2]}}}, "fastest_reaction_by_r²SCAN+rVV10_at_250_C": {"equation": "O–H* + HfCl₄ → O–HfCl₃* + HCl", "sort": "exchange of its Cl with the face's O–H", "lengths_at_its_top_Å": {"O–H, parting": 1.39, "H–Cl, forming": 1.43, "Hf–O, forming": 2.1}, "reaction_energy_with_the_by_product_in_the_gas_eV": {"r²SCAN+rVV10": -0.56, "rev-vdW-DF2": -0.43, "optB88-vdW": -0.59, "HSE06-D3(BJ)": -0.66, "ωB97M-V": -0.67, "spread": "0.24 eV (43%)"}, "desorption_barrier_of_the_by_product_eV": {"r²SCAN+rVV10": 0.5, "rev-vdW-DF2": 0.4, "optB88-vdW": 0.49, "HSE06-D3(BJ)": 0.43, "ωB97M-V": 0.49, "spread": "0.10 eV (20%)"}, "vibrations": "calculated", "log10_prefactor_per_second_at_250_C": 12.5}}}, "inhibitor_on_the_clean_surfaces": {"Cu(111)": {"cell": "0.88 nm², 64 atoms before the gas, 4×4 k-points and 510 eV", "whole_molecule": {"held_by": "no bond or hydrogen bond, going by distances", "shortest_distances_Å": {"its N to the face's Cu": 2.35}, "its_most_stretched_bond": "Si–N, by 3%", "bader_charge_of_the_bound_molecule_e": 0.01, "binding_energy_eV": {"r²SCAN+rVV10": -1.16, "rev-vdW-DF2": -0.77, "optB88-vdW": -0.94, "spread": "0.39 eV (34%)"}, "vibrations": "calculated", "desorption": {"log10_prefactor_per_second_at_250_C": 19.7, "log10_rate_constant_per_second": {"r²SCAN+rVV10": [6.9, 9.4, 11.0], "rev-vdW-DF2": [11.5, "at once", "at once"], "optB88-vdW": [9.5, 11.5, 12.8], "spread": [4.6, null, null]}}}, "fastest_reaction_by_r²SCAN+rVV10_at_250_C": {"equation": "SiMe₂(NMe₂)₂ → C₆H₁₇N₂Si* + H*, by C–H scission", "doubts": ["Some of these results are doubtful; see the notes after them."], "sort": "scission of one of its C–H bonds", "lengths_at_its_top_Å": {"C–H, parting": 1.96}, "bader_charge_of_the_gas's_atoms_at_its_end_e": -0.38, "reaction_energy_eV": {"r²SCAN+rVV10": -0.47, "rev-vdW-DF2": -0.07, "optB88-vdW": -0.18, "spread": "0.40 eV (85%)"}, "vibrations": "calculated", "log10_prefactor_per_second_at_250_C": 14.9, "notes_on_the_results": {"doubts": ["By r²SCAN+rVV10 at 250 °C its H could return within a second, so its rate holds only if that H is carried off.", "Its reaction energy is that of a lower form of the product, to which no way was calculated."]}}, "other_reactions": [{"equation": "SiMe₂(NMe₂)₂ → SiMe₂(NMe₂)* + NMe₂*", "doubts": ["Some of these results are doubtful; see the notes after them."], "r²SCAN+rVV10": {"reaction_energy_eV": -0.65}, "notes_on_the_results": {"doubts": ["At 250 °C its product mostly falls back.", "Another proposed path, which might be lower, came to nothing in DFT.", "On its path the molecule comes near its periodic image, so the values include that contact.", "Its reaction energy is that of a lower form of the product, to which no way was calculated."]}}]}, "SiO₂": {"cell": "1.45 nm², 101 atoms before the gas, 1×1 k-points and 540 eV", "whole_molecule": {"held_by": "2 hydrogen bonds between its N and the face's H", "shortest_distances_Å": {"its N to the face's H": 1.6}, "bader_charge_of_the_bound_molecule_e": 0.17, "binding_energy_eV": {"r²SCAN+rVV10": -1.3, "rev-vdW-DF2": -1.23, "optB88-vdW": -1.45, "HSE06-D3(BJ)": -1.28, "ωB97M-V": -1.21, "spread": "0.24 eV (18%)"}, "vibrations": "calculated", "desorption": {"log10_prefactor_per_second_at_250_C": 20.2, "log10_rate_constant_per_second": {"r²SCAN+rVV10": [5.7, 8.5, 10.3], "rev-vdW-DF2": [6.5, 9.1, 10.9], "optB88-vdW": [3.9, 7.0, 9.1], "HSE06-D3(BJ)": [5.9, 8.6, 10.4], "ωB97M-V": [6.7, 9.3, 11.0], "spread": [2.8, 2.3, 1.9]}}}, "fastest_reaction_by_r²SCAN+rVV10_at_250_C": {"equation": "O–H* + SiMe₂(NMe₂)₂ → O–SiMe₂(NMe₂)* + HNMe₂", "sort": "exchange of its NMe₂ with the face's O–H", "lengths_at_its_top_Å": {"O–H, parting": 1.95, "H–N, forming": 1.02, "Si–O, forming": 2.2}, "desorption_barrier_of_the_by_product_eV": {"r²SCAN+rVV10": 0.41, "rev-vdW-DF2": 0.37, "optB88-vdW": 0.54, "HSE06-D3(BJ)": 0.41, "ωB97M-V": 0.45, "spread": "0.17 eV (41%)"}, "vibrations": "calculated", "log10_prefactor_per_second_at_250_C": 11.3}}}, "inhibitor_layers": {"Cu(111)": {"form": "a layer of SiC₆H₁₇N₂ from SiMe₂(NMe₂)₂, held by C–Cu bonds (SiMe₂(NMe₂)₂ → SiC₆H₁₇N₂* + ½ H₂)", "molecules_in_the_cell": 3, "molecules_per_nm2": 2.0, "height_Å": 6.1, "bonds_to_the_face": {"C–Cu": {"for_each_molecule": 1.7, "mean_Å": 2.16}, "N–Cu": {"for_each_molecule": 0.7, "mean_Å": 2.19}}, "share_of_the_face_hidden_from_above": 0.95, "widest_opening_from_above_Å": 1.1, "widest_opening_with_one_missing_Å": 5.5, "energy_of_adding_the_first_eV": {"r²SCAN+rVV10": -0.42, "rev-vdW-DF2": 0.03, "optB88-vdW": -0.05, "spread": "0.45 eV (107%)"}, "notes_on_the_results": {"doubts": ["By r²SCAN+rVV10 this form wouldn't be taken up in 100 s at 100 Pa and then stay for a second, between 100 and 300 °C, so the layer may not form.", "At 200 °C, with the inhibitor at 100 Pa and what it gives off at 0.1 Pa, this layer's free energy is about 1.4 eV a cell above that of the clean face, by r²SCAN+rVV10 and a lone molecule's thermal terms. So it would fill only with more of the inhibitor, or less of that gas."]}}, "SiO₂": {"form": "a layer of SiC₄H₁₂N from SiMe₂(NMe₂)₂, held by Si–O bonds, in place of some of the face's H (SiMe₂(NMe₂)₂ + H* → SiC₄H₁₂N* + C₂H₇N)", "molecules_in_the_cell": 3, "molecules_per_nm2": 2.1, "height_Å": 3.8, "bonds_to_the_face": {"Si–O": {"for_each_molecule": 1.0, "mean_Å": 1.68}}, "share_of_the_face_hidden_from_above": 0.74, "widest_opening_from_above_Å": 4.0, "widest_opening_with_one_missing_Å": 6.1, "face's_protons_left_in_the_cell": {"O–H": 3}, "energy_of_adding_the_first_eV": {"r²SCAN+rVV10": -1.47, "rev-vdW-DF2": -1.4, "optB88-vdW": -1.56, "HSE06-D3(BJ)": -1.49, "ωB97M-V": -1.41, "spread": "0.16 eV (11%)"}, "loss_by_heat": {"equation": "C₄H₁₂NOSi* + H* → C₄H₁₃NOSi", "doubts": ["Some of these results are doubtful; see the notes after them."], "reaction_energy_with_the_by_product_in_the_gas_eV": {"r²SCAN+rVV10": 2.52, "rev-vdW-DF2": 2.26, "optB88-vdW": 2.59, "HSE06-D3(BJ)": 2.54, "ωB97M-V": 2.56, "spread": "0.33 eV (13%)"}, "vibrations": "calculated", "log10_rate_per_molecule_per_second": {"r²SCAN+rVV10": [-11.2, -6.6, -3.4], "rev-vdW-DF2": [-9.2, -4.9, -2.0], "optB88-vdW": [-10.5, -5.7, -2.6], "HSE06-D3(BJ)": [-10.9, -6.3, -3.2], "ωB97M-V": [-10.9, -6.3, -3.2], "spread": [2.0, 1.7, 1.4]}, "notes_on_the_results": {"doubts": ["Another proposed path, which might be lower, came to nothing in DFT.", "A path with a saddle 0.22 eV lower was passed over, for its poorer product or its other stages.", "The layer is crowded, in that its weakest molecule gains 0.5 eV less than a lone one in r²SCAN+rVV10. Any one molecule's loss can relieve that, so a fast loss may only thin the layer."]}}, "loss_by_H₂O": {"equation": "C₄H₁₂NSi* + H₂O → C₄H₁₃NOSi + H*", "doubts": ["Some of these results are doubtful; see the notes after them."], "reaction_energy_with_the_by_product_in_the_gas_eV": {"r²SCAN+rVV10": 0.35, "rev-vdW-DF2": 0.25, "optB88-vdW": 0.52, "HSE06-D3(BJ)": 0.47, "ωB97M-V": 0.52, "spread": "0.27 eV (77%)"}, "vibrations": "calculated", "log10_rate_per_molecule_per_second": {"r²SCAN+rVV10": [-10.5, -8.3, -6.8], "rev-vdW-DF2": [-10.3, -8.2, -6.7], "optB88-vdW": [-10.3, -8.2, -6.7], "HSE06-D3(BJ)": [-11.8, -9.4, -7.7], "ωB97M-V": [-11.7, -9.3, -7.7], "spread": [1.5, 1.2, 1.0]}, "notes_on_the_results": {"doubts": ["The layer is crowded, in that its weakest molecule gains 0.5 eV less than a lone one in r²SCAN+rVV10. Any one molecule's loss can relieve that, so a fast loss may only thin the layer."]}}}}, "precursor_on_a_full_layer": {"Cu(111)": "It wasn't calculated, since this layer isn't shown to stay at any of these temperatures, by any of the methods.", "SiO₂": {"cell": "1.45 nm², with 152 atoms in the slab and its layer, 1×1 k-points and a cutoff of 540 eV", "whole_molecule": {"held_by": "bonding of its Hf to the face's O, bonding of its Hf to an inhibitor's N and hydrogen bonding of its Cl to the face's H", "shortest_distances_Å": {"its Cl to the face's H": 2.38, "its Hf to an inhibitor's N": 2.51, "its Hf to the face's O": 2.29}, "height_of_its_Hf_above_the_undisturbed_layer's_highest_heavy_atom_Å": -0.4, "bader_charge_of_the_bound_molecule_e": -0.09, "binding_energy_eV": {"r²SCAN+rVV10": -1.1, "rev-vdW-DF2": -0.74, "optB88-vdW": -1.0, "HSE06-D3(BJ)": -1.06, "ωB97M-V": -1.35, "spread": "0.61 eV (55%)"}, "vibrations": "estimated", "desorption": {"log10_prefactor_per_second_at_250_C": 17.4, "log10_rate_constant_per_second": {"r²SCAN+rVV10": [4.7, 7.1, 8.8], "rev-vdW-DF2": [8.9, 10.5, 11.6], "optB88-vdW": [5.8, 8.1, 9.6], "HSE06-D3(BJ)": [5.1, 7.4, 9.0], "ωB97M-V": [1.6, 4.7, 6.7], "spread": [7.3, 5.8, 4.9]}}}}}, "precursor_on_a_layer_with_one_molecule_missing": {"Cu(111)": "It wasn't calculated, since this layer isn't shown to stay at any of these temperatures, by any of the methods.", "SiO₂": {"cell": "1.45 nm², with 135 atoms in the slab and its layer, 1×1 k-points and a cutoff of 540 eV", "whole_molecule": {"held_by": "bonding of its Hf to the face's O, bonding of its Hf to an inhibitor's N and hydrogen bonding of its Cl to the face's H", "shortest_distances_Å": {"its Cl to the face's H": 2.46, "its Hf to an inhibitor's N": 2.49, "its Hf to the face's O": 2.26}, "height_of_its_Hf_above_the_undisturbed_layer's_highest_heavy_atom_Å": -0.7, "bader_charge_of_the_bound_molecule_e": -0.1, "binding_energy_eV": {"r²SCAN+rVV10": -1.16, "rev-vdW-DF2": -0.82, "optB88-vdW": -1.07, "HSE06-D3(BJ)": -1.2, "ωB97M-V": -1.4, "spread": "0.58 eV (50%)"}, "vibrations": "estimated", "desorption": {"log10_prefactor_per_second_at_250_C": 18.0, "log10_rate_constant_per_second": {"r²SCAN+rVV10": [4.1, 6.8, 8.5], "rev-vdW-DF2": [8.1, 10.0, 11.3], "optB88-vdW": [5.1, 7.6, 9.2], "HSE06-D3(BJ)": [3.6, 6.4, 8.2], "ωB97M-V": [1.2, 4.4, 6.6], "spread": [6.9, 5.6, 4.7]}}}, "fastest_reaction_by_r²SCAN+rVV10_at_250_C": {"equation": "O–H* + HfCl₄ → O–HfCl₃* + HCl", "doubts": ["Some of these results are doubtful; see the notes after them."], "sort": "exchange of its Cl with the face's O–H", "lengths_at_its_top_Å": {"O–H, parting": 2.2, "H–Cl, forming": 1.32, "Hf–O, forming": 2.01}, "reaction_energy_with_the_by_product_in_the_gas_eV": {"r²SCAN+rVV10": -0.53, "rev-vdW-DF2": -0.35, "optB88-vdW": -0.58, "HSE06-D3(BJ)": -0.57, "ωB97M-V": -0.74, "spread": "0.39 eV (74%)"}, "vibrations": "from the clean face and estimated", "log10_prefactor_per_second_at_250_C": 13.1, "notes_on_the_results": {"doubts": ["Its saddle is so flat that the precursor's and the reacting atoms' vibrations show no unstable mode, so it may be only a shoulder.", "In the learned potential its products didn't keep the equation's bonds while they lay together on the surface, so only their energy apart is given.", "The search met a form of the layer that lies 0.30 eV below the one that it was given, and its energies count from that."]}}, "other_reactions": [{"equation": "O–[C₄H₁₂NSi]* + HfCl₄ → O–HfCl₃* + [C₄H₁₂NSi]Cl, where the inhibitor's group is in square brackets", "r²SCAN+rVV10": {"reaction_energy_with_the_by_product_in_the_gas_eV": 0.0}, "notes_on_the_results": {"doubts": ["The search met a form of the layer that lies 0.30 eV below the one that it was given, and its energies count from that."]}}], "notes_on_the_results": {"doubts": ["The search met a form of the layer that lies 0.30 eV below the one that it was given, and its energies count from that."]}}}, "comparison": {"about": "These are calculated steps on ideal slabs, and no forecast of whether or where a film grows, even where the methods agree. A rule that we built on such steps called 22 of 50 published cases of selective deposition rightly (44%), where always saying “no selectivity” gets 25. What follows comes from the same states as the rates above. The precursor's uptake is how often an empty site gains it for at least a second. Where the bound molecule stays that long, every collision is assumed to count, less any that a calculated saddle before that state turns back. Otherwise it's the collisions times the chance of its likeliest reaction that leaves its central atom there. It has a range where a product can fall back or carry that atom off, or where the whole molecule, if it ignored its neighbours, would fill most sites but leaves within a second, as the further step that uses that state up takes a second or no time. Where r²SCAN+rVV10 has a by-product leave within that second, its calculated exit is the further step, and gives no range. By our own criterion the inhibitor stays where a lone molecule takes the layer's form within 100 s at 100 Pa, and then can't return to the gas within a second. A form that loses an H to a metal, or an acidic one to a bare metallic nitride's N or a metal's adsorbed O (whose hop to the metal is assumed), stays instead unless it's over 0.2 eV uphill in free energy, with that H adsorbed or gone as H₂ at 0.1 Pa, and always where we lack the H's energy. The layer is then taken to be complete, unless heat removes one of its molecules, or takes one over the top of a scission on a metal (other than a β hydrogen's), within a second, which may only thin it, and the precursor then has no rate. Nor has it where a form that wouldn't last crosses such a top, or loses one of two fragments other than H, sooner than it returns to the gas. Otherwise, where no form stays the surface is taken to be clean, though a few molecules may still break there, and where only another form does, whose layer wasn't calculated, the precursor has no rate. A layer is full by our own cut-off on what a further molecule gains, and a missing molecule's site is as it was before the inhibitor came. Further bonds, cross-links and reactions of a molecule's leftover ligands are left out, and only a few sorts of loss were searched. A form that has given off a by-product is assumed not to return, though on a hydroxylated oxide it might, by taking a neighbouring OH's proton.", "the_inhibitor's_fate": {"Cu(111)": {"r²SCAN+rVV10": ["has no known fate (its layer's energies and a lone molecule's disagree)", "doesn't stay", "doesn't stay"], "rev-vdW-DF2": ["doesn't stay", "doesn't stay", "doesn't stay"], "optB88-vdW": ["doesn't stay", "doesn't stay", "doesn't stay"]}, "SiO₂": {"r²SCAN+rVV10": ["stays", "stays", "stays"], "rev-vdW-DF2": ["stays", "stays", "stays"], "optB88-vdW": ["stays", "stays", "stays"], "HSE06-D3(BJ)": ["stays", "stays", "stays"], "ωB97M-V": ["stays", "stays", "stays"]}}, "log10_of_the_precursor's_uptake_on_Cu(111)_over_that_on_SiO₂": {"without the inhibitor": {"r²SCAN+rVV10": ["-3.0 to 0.0", "-5.5 to 0.0", "-7.1 to 0.0"], "rev-vdW-DF2": ["-8.7 to 0.1", "-9.8 to 0.4", "-10.1 to 0.9"], "optB88-vdW": ["-8.1 to 0.0", "-9.6 to 0.0", "-10.5 to 0.0"], "spread": [5.7, 4.3, 3.4]}}, "at_250_C": {"the inhibitor": "By r²SCAN+rVV10, on Cu(111) the inhibitor doesn't stay, and on SiO₂ it stays. On SiO₂ one more molecule would still lower the free energy, by up to 0.5 eV, so a real layer may be denser, and may block better. On SiO₂ each of its molecules keeps a reactive group on its Si, whose further reactions are left out.", "without the inhibitor": "By r²SCAN+rVV10, on Cu(111) the precursor is taken up by reacting (HfCl₄ → HfCl₃* + Cl*), at about 10^-1 s⁻¹, or at about 10^4 s⁻¹ if that product, which can fall back, is used up at once. On SiO₂ the precursor is taken up by reacting (O–H* + HfCl₄ → O–HfCl₃* + HCl), at about 10^4 s⁻¹. Its calculated uptake is left undecided between the two by all 3 methods."}}, "run_times": {"about": "Measured hours of all the calculations that this pair draws on, most of which other records share. A card is a GPU.", "programs": ["dft", "dft", "PET-MAD-S 1.6.0", "simple-dftd3 1.7"], "r²SCAN+rVV10": {"core_hours": 658.62}, "rev-vdW-DF2": {"core_hours": 54.08}, "optB88-vdW": {"core_hours": 58.04}, "HSE06-D3(BJ)": {"core_hours": 19.72, "card_hours": 0.17}, "ωB97M-V": {"core_hours": 30.64, "card_hours": 0.32}, "searches, and other runs": {"core_hours": 405.13, "card_hours": 0.16}}}